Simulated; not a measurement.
{"formula": "CaYMg2", "space_group": "P4/mmm", "property": "magnetic moments under pressure", "method": {"name": "r²SCAN, from cells of slightly less and more volume with the shape and atoms relaxed, at 0 K", "program": "dft", "known_error": "In our tests of r²SCAN on three strongly magnetic metals, the net moment's fall with pressure was within 12% of the measured one in two of them, but three times too small in YFe₂, and in 29 crystals whose d ln m/d ln V was 1 or more, another meta-GGA found no magnetic order in half, and typically differed by a factor of two in the rest."}, "caution": "The crystal's structure or ground state is in some doubt; see the notes after the results.", "structure": {"cell": {"a": 3.894, "c": 7.761}, "sites": [["Ca", "1a", 0, 0, 0], ["Y", "1b", 0, 0, 0.5], ["Mg", "2h", 0.5, 0.5, 0.2648]], "relaxed_in": "r²SCAN", "starting_structure": "a calculated one from the Alexandria database"}, "values": {"log_moment_slope_with_log_volume": 0.12, "hydrostatic_bulk_modulus_GPa": 34.1}, "ground_state": {"method": "r²SCAN", "program": "dft", "energy_above_hull_meV_per_atom": 13, "magnetic_order": "ferromagnetic", "kind_of_order_is_decided_in_this_method": false}, "notes_on_the_results": {"notes": ["With 2% less and more volume (steps of 0.02 in ln V), and the shape and atoms relaxed, in the same magnetic order, the pressure changes by +0.71 and −0.66 GPa, which is a bulk modulus of 34.1 GPa. Each 1% of volume changes a by 0.32% and c by 0.35%.", "The integral of the spin density's size, which is 0.12 μB per atom, changes by −0.23% when squeezed and by +0.27% when stretched, so d ln m/d ln V is 0.12. The net moment changes by +0.001 and −0.001 μB per formula unit.", "The remaining notes are on the crystal's structure and ground state.", "The magnetic order is undecided, since the lowest states are too close to rank with confidence. DFT often gives a metal weak moments that the real one lacks, so this one's may not be real."]}, "run_times": {"this_property": ["r²SCAN relaxation in a fixed cell, 7 runs (4 atoms, 1,728 k-points, spin-polarised): from 15 s (1 step) to 31 s (3 steps) on 16 vCPUs (Intel Xeon), summing to 2.5 min."]}}